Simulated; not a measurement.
{"formula": "Sc2CrMn3", "space_group": "P6_3/mmc", "property": "relaxed structure and formation energy", "method": {"name": "r²SCAN", "program": "dft", "known_error": "On magnetic metals in our tests, it missed measured formation enthalpies by 0.08 eV per atom and volumes by 2% on average. Its competing phases and elements may have used any of our builds. Put on one zero, their energies agreed within 0.13 meV per atom in nine of ten, but about one magnetic run in fifty ended in another state."}, "notes": ["A learned potential took the relaxation's first steps, and DFT finished it. No distortion of lower symmetry was looked for, except any that an order of spins or orbitals brings, so the crystal may be unstable against one.", "The hull is built from a list of measured and predicted phases of these elements, in the same method. Most of those were relaxed by a learned potential and then loosely by DFT, which in a few left the potential's cell as it was.", "In our tests the cohesive energies of 22 transition metals missed by 0.4 eV per atom on average, and a compound carries its elements' errors in proportion.", "The states at the Fermi level are averaged over about 0.1 eV.", "Our list of phases has no other structure of this formula, so none was compared.", "r²SCAN puts the magnetic metals Cr, Fe and Co too low in energy beside many of their compounds, so one that has been made can seem unstable, most of all where that element is among its competing phases. In our tests, the formation energies of CoSb, Co₂P, Zr₂Co, HfCo₂, FeGe, FeSi and Cr₃Si lay about 0.1 to 0.2 eV per atom above measured ones, but those of Pt's alloys with Cr or Fe (CrPt₃, FePt, FePt₃ and Fe₃Pt) lay about as far below.", "r²SCAN can give a metal moments that are too large, or that the real one lacks, and can choose the wrong order.", "r²SCAN's large moments on Mn made several metals' volumes over 5% too large in our tests."], "caution": "Some of these results are doubtful; see the notes after them.", "structure": {"cell": {"a": 5.285, "c": 8.587}, "sites": [["Sc", "4f", "1/3", "2/3", 0.0703], ["Cr", "2a", 0, 0, 0], ["Mn", "6h", 0.83, 0.66, 0.25]], "relaxed_in": "r²SCAN", "before_relaxation": {"source": "a calculated one from the Alexandria database", "space_group": "P6_3/mmc", "cell": {"a": 4.954, "c": 7.964}, "sites": [["Sc", "4f", "1/3", "2/3", 0.0625], ["Cr", "2a", 0, 0, 0], ["Mn", "6h", 0.8291, 0.6582, 0.25]]}}, "values": {"formation_energy_eV_per_atom": -0.097, "energy_above_hull_meV_per_atom": 7, "cohesive_energy_eV_per_atom": 3.64, "band_gap_eV": 0.0, "states_at_fermi_level_per_eV_per_atom": 0.92, "unenhanced_sommerfeld_coefficient_mJ_per_K2_per_mol_of_atoms": 2.17, "density_g_per_cm3": 4.9, "volume_Å3_per_atom": 17.31, "magnetic_order": "antiferromagnetic", "kind_of_order_is_decided_in_this_method": true, "net_moment_μB_per_formula_unit": 0.0, "dimensions_of_bonding": 3, "is_polar": false, "nearest_neighbours_Å": {"Mn–Mn": 2.59, "Cr–Mn": 2.65, "Sc–Mn": 3.06}, "neighbours": {"Sc": "9 Mn (6 at 3.06 and 3 at 3.13 Å), 4 Sc (1 at 3.09 and 3 at 3.28 Å) and 3 Cr at 3.11 Å", "Cr": "6 Mn at 2.65 Å and 6 Sc at 3.11 Å [icosahedron]", "Mn": "4 Mn (2 at 2.59 and 2 at 2.70 Å), 2 Cr at 2.65 Å and 6 Sc (4 at 3.06 and 2 at 3.13 Å) [icosahedron]"}, "lowest_mixture_of_other_formulas": [{"formula": "ScMn2", "space_group": "Fd-3m", "share_of_atoms": 0.75, "formation_energy_eV_per_atom": -0.138, "structure_is_by_analogy": true}, {"formula": "Cr", "share_of_atoms": 0.167}, {"formula": "Sc", "share_of_atoms": 0.083}], "energy_above_that_mixture_meV_per_atom": 7}, "notes_on_the_results": {"notes": ["The formation energy is relative to hcp Sc (ferromagnetic in r²SCAN, unlike the real metal; the moments lower that metal by about 40 meV per Sc atom), antiferromagnetic bcc Cr and antiferromagnetic δ-Mn (lower in r²SCAN than its usual form).", "A non-collinear magnetic order, of which none was calculated, is likely to be lower.", "In its magnetic order, a distortion strains the crystal by up to 0.6% and shifts atoms by up to 0.09 Å, which is averaged out in the structure that is given."]}, "run_times": {"relaxation_and_ground_state": ["The learned potential PET-OMat, first guess at the structure, which DFT may not use (12 atoms): 9 s on 4 vCPUs (AMD EPYC).", "r²SCAN single point, 3 runs (12 atoms, spin-polarised): from 26 s (75 k-points) to 45 s (320 k-points, light settings) on 4 vCPUs (AMD EPYC), summing to 1.9 min.", "r²SCAN relaxation, 9 runs (spin-polarised): from 12 s (12 atoms, 245 k-points, 4 steps) to 84 s (24 atoms, 90 k-points, 13 steps) on 16 vCPUs (AMD EPYC), summing to 6.6 min.", "r²SCAN single point, 7 runs (12 atoms, 320 k-points, spin-polarised, light settings): 15 to 48 s each on 4 vCPUs (AMD EPYC), summing to 2.8 min.", "r²SCAN single point, 32 runs (spin-polarised): from 9 s (12 atoms, 320 k-points, light settings) to 84 s (24 atoms, 224 k-points) on 16 vCPUs (AMD EPYC), summing to 13 min.", "r²SCAN single point with band energies (24 atoms, 224 k-points, bands at 135 k-points, spin-polarised): 1.8 min on 16 vCPUs (AMD EPYC).", "Together these used 6.0 vCPU-hours."]}}